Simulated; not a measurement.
{"formula": "La2Rh3ZnGe4", "space_group": "P-4m2", "property": "plasma frequency and Fermi velocity", "method": {"name": "r²SCAN", "program": "The DFT code and BoltzTraP2 26.3.1", "known_error": "In our tests on 28 metals, its plasma frequencies missed the measured ones by 13% in the median and were mostly too high, most of all in the magnets Fe and FeSn, at 1.7 and 2.6 times the measured."}, "notes": ["BoltzTraP2 interpolated the bands from 660 irreducible k-points. The sums over the Fermi surface are at 300 K, without spin–orbit coupling. The plasma frequency is Drude's, unscreened. All electrons are taken to have one mean free path λ, which isn't calculated. Correlations that make electrons heavier are left out."], "structure": {"cell": {"a": 4.319, "c": 10.136}, "sites": [["La", "2g", 0, 0.5, 0.2544], ["Rh", "1a", 0, 0, 0], ["Rh", "2g", 0, 0.5, 0.6206], ["Zn", "1b", 0.5, 0.5, 0], ["Ge", "1c", 0.5, 0.5, 0.5], ["Ge", "1d", 0, 0, 0.5], ["Ge", "2g", 0, 0.5, 0.8637]], "relaxed_in": "r²SCAN", "starting_structure": "a calculated one from the Alexandria database"}, "values": {"plasma_frequency_eV": 3.93, "rms_fermi_velocity_1e5_m_per_s": 4.53, "resistivity_times_mean_free_path_1e-16_ohm_m2": 15.4, "lowest_plasma_frequency_eV": 2.26, "highest_plasma_frequency_eV": 4.55, "resistivity_times_mean_free_path_along_best_axis_1e-16_ohm_m2": 12.1, "resistivity_times_mean_free_path_along_worst_axis_1e-16_ohm_m2": 35.2}, "ground_state": {"method": "r²SCAN", "program": "dft", "energy_above_hull_meV_per_atom": 45, "magnetic_order": "none"}, "notes_on_the_results": {"notes": ["The plasma frequency is 4.55 eV in the ab plane and 2.26 along c, with a root mean square of 3.93. On their own k-mesh, these sums have 0.55 states per eV and atom at the Fermi level.", "The resistivity times λ is 12.1 × 10⁻¹⁶ Ω m² in the ab plane and 35.2 along c, with a harmonic mean of 15.4."]}, "run_times": {"this_property": ["r²SCAN single point with band energies (10 atoms, 256 k-points, bands at 50 k-points): 29 s on 4 vCPUs (AMD EPYC).", "r²SCAN single point with band energies, 6 runs (10 atoms, 256 k-points): from 15 s (bands at 126 k-points) to 35 s (bands at 320 k-points) on 16 vCPUs (AMD EPYC), summing to 2.6 min.", "BoltzTraP2, band interpolation and Boltzmann transport, 4 runs (10 atoms, 8 bands): from 5 s (50 irreducible k-points) to 7 s (660 irreducible k-points) on 4 vCPUs (AMD EPYC), summing to 23 s.", "Together these used 45 vCPU-minutes."]}}